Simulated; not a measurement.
{"formula": "YBiO2Se", "space_group": "P2_1/m", "property": "refractive index and optical absorption", "method": {"name": "r²SCAN with spin–orbit coupling, by independent particles, with the shift that would give HSE06's gap without the coupling, and without excitons, local fields or phonons", "program": "dft", "known_error": "In our tests it missed 15 measured gaps of compounds of Tl, Pb or Bi by 0.4 eV on average, mostly too low, and eight refractive indices were 4% too high."}, "notes": ["Each transition is smeared by 0.1 eV, which limits how well an onset is placed.", "The remaining notes are on the crystal's structure and ground state.", "Without spin–orbit coupling, the gap in r²SCAN of a compound of Pb, Bi or Po can be far wider than the real one, as it is in PbTe and Bi₂Te₃.", "With spin–orbit coupling a gap in r²SCAN is usually too narrow, so it needn't be nearer the real one than the gap without."], "caution": "Some of these results are doubtful; see the notes after them.", "structure": {"cell": {"a": 6.527, "b": 3.996, "c": 7.701, "beta": 105.68}, "sites": [["Y", "2e", 0.184, 0.25, 0.4258], ["Bi", "2e", 0.1883, 0.25, 0.9098], ["O", "2e", 0.9809, 0.25, 0.6267], ["O", "2e", 0.9965, 0.25, 0.1214], ["Se", "2e", 0.5572, 0.25, 0.2901]], "relaxed_in": "r²SCAN", "starting_structure": "a calculated one from the Alexandria database"}, "values": {"refractive_index_at_long_wavelengths": 2.6, "electronic_permittivity": 6.77, "refractive_index_at_589_nm": 2.84, "refractive_index_at_589_nm_by_polarisation": {"along b": 2.76, "nearly perpendicular to the bc plane": 2.79, "at 3° from c": 2.97}, "birefringence_at_long_wavelengths": 0.159, "birefringence_at_589_nm": 0.215, "abbe_number": null, "onset_of_direct_absorption_at_1_per_μm_eV": 2.78, "onset_above_band_gap_eV": 0.31, "onset_of_direct_absorption_at_10_per_μm_eV": 2.96, "direct_absorption_at_589_nm_per_μm": 0, "efficiency_of_an_ideal_solar_cell_0.5_μm_thick_by_direct_absorption_percent": 6.3}, "ground_state": {"method": "r²SCAN", "program": "dft", "energy_above_hull_meV_per_atom": 82, "magnetic_order": "none"}, "notes_on_the_results": {"notes": ["Every transition is moved up by 0.47 eV, which without the coupling would make the least direct gap 3.32 eV, as in HSE06. The coupling narrows r²SCAN's least direct gap by 0.54 eV, to 2.32 eV, which the shift makes 2.78 eV. It narrows r²SCAN's band gap by 0.40 eV, and the same change turns the 2.87 eV in HSE06 into 2.47 eV.", "The polarisations' onsets lie close together: their spread, from where one reaches 1 per μm to where all do, is 0.03 eV.", "Up to 10 eV, the mean ε₂, smoothed by 0.1 eV, has peaks of 8.0 at 3.8 eV and 9.2 at 5.3 eV.", "The mean index rises by 0.2668 from 656 to 486 nm, for an Abbe number of 6.9, which doesn't count, since with phonons the crystal would absorb some of that light across its indirect gap.", "Sunlight (AM1.5G) offers 6.5 mA/cm² above the band gap of 2.47 eV, of which a film 500 nm thick on a mirror, with no reflection at its front, absorbs 3.2 by direct transitions. With only the radiative loss of a perfect absorber with that gap, a film's efficiency would be 6.3%. With so indirect a gap a real film also absorbs with a phonon's help, as silicon does, and could be far more efficient.", "Without the coupling, by the same functional and shift, absorption would reach 1 per μm at 3.40 eV, which is 0.53 eV above its band gap of 2.87 eV; the index at 589 nm would be 2.70; the Abbe number would be 11.8; a film's efficiency would be 1.5%."]}, "run_times": {"this_property": ["r²SCAN single point (10 atoms, 50 k-points): 9 s on 4 vCPUs (AMD EPYC).", "HSE06 single point with band energies (10 atoms, 50 k-points, bands at 9 k-points): 19 s on 16 vCPUs (AMD EPYC).", "r²SCAN+SOC single point with band energies (10 atoms, 50 k-points, with a search for the band edges over many further k-points): 10 s on 16 vCPUs (AMD EPYC).", "r²SCAN+SOC single point with independent-particle optics (10 atoms, 80 k-points, 2,160-point k-mesh for the optics, 206 bands): 7.0 min on 16 vCPUs (AMD EPYC).", "r²SCAN single point with independent-particle optics (10 atoms, 80 k-points, 2,160-point k-mesh for the optics, 103 bands): 42 s on 16 vCPUs (AMD EPYC).", "r²SCAN single point with independent-particle optics (10 atoms, 96 k-points, 48-point k-mesh for the optics, 103 bands, k·p interpolation between the k-points): 53 s on 4 vCPUs (AMD EPYC).", "Together these used 2.2 vCPU-hours."]}}